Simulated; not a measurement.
{"formula": "Pd2Zn", "space_group": "P-3m1", "property": "plasma frequency and Fermi velocity", "method": {"name": "r²SCAN", "program": "The DFT code and BoltzTraP2 26.3.1", "known_error": "In our tests on 28 metals, its plasma frequencies missed the measured ones by 13% in the median and were mostly too high, most of all in the magnets Fe and FeSn, at 1.7 and 2.6 times the measured."}, "notes": ["BoltzTraP2 interpolated the bands from 1676 irreducible k-points. The sums over the Fermi surface are at 300 K, without spin–orbit coupling. The plasma frequency is Drude's, unscreened. All electrons are taken to have one mean free path λ, which isn't calculated. Correlations that make electrons heavier are left out."], "caution": "The crystal's structure or ground state is in some doubt; see the notes after the results.", "values": {"plasma_frequency_eV": 4.63, "rms_fermi_velocity_1e5_m_per_s": 6.93, "resistivity_times_mean_free_path_1e-16_ohm_m2": 17.1, "lowest_plasma_frequency_eV": 4.44, "highest_plasma_frequency_eV": 4.97, "resistivity_times_mean_free_path_along_best_axis_1e-16_ohm_m2": 14.7, "resistivity_times_mean_free_path_along_worst_axis_1e-16_ohm_m2": 18.6}, "structure": {"cell": {"a": 4.325, "c": 5.321}, "sites": [["Pd", "1a", 0, 0, 0], ["Pd", "1b", 0, 0, 0.5], ["Pd", "2d", "1/3", "2/3", 0.2035], ["Zn", "2d", "1/3", "2/3", 0.7009]], "relaxed_in": "r²SCAN", "starting_structure": "a calculated one from the Alexandria database"}, "ground_state": {"method": "r²SCAN", "program": "dft", "energy_above_hull_meV_per_atom": 30, "magnetic_order": "none"}, "notes_on_the_results": {"notes": ["The plasma frequency is 4.44 eV in the ab plane and 4.97 along c, with a root mean square of 4.63. On their own k-mesh, these sums have 0.25 states per eV and atom at the Fermi level.", "The resistivity times λ is 18.6 × 10⁻¹⁶ Ω m² in the ab plane and 14.7 along c, with a harmonic mean of 17.1.", "The remaining notes are on the crystal's structure and ground state.", "The crystal lies 30 meV per atom above another structure of this formula, one from the Materials Project in space group Pnma."]}, "run_times": {"this_property": ["r²SCAN single point with band energies, 5 runs (6 atoms, 486 k-points): from 16 s (bands at 101 k-points) to 30 s (bands at 320 k-points) on 4 vCPUs (Intel Xeon), summing to 1.9 min.", "r²SCAN single point with band energies, 2 runs (6 atoms, 486 k-points): 4 s (bands at 606 k-points) and 16 s (bands at 1,676 k-points) on 16 vCPUs.", "BoltzTraP2, band interpolation and Boltzmann transport, 4 runs (6 atoms, 5 bands): from 7 s (238 irreducible k-points) to 18 s (1,676 irreducible k-points) on 4 vCPUs (AMD EPYC), summing to 40 s.", "Together these used 16 vCPU-minutes."]}}